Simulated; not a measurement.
{"formula": "Na2Hf(OH)6", "space_group": "R-3", "property": "orbital make-up of the electronic states", "method": {"name": "r²SCAN+rVV10, with Löwdin's projections of the states", "program": "our DFT code", "known_error": "In our tests on 61 crystals, our DFT code and VASP agreed within 0.05 eV on a centre and 1 point on a share nine times in ten, but another choice of orbitals often changes a share by 10 to 60% of itself, and typically moves a centre by 0.1 eV, or by 0.3 for an early metal's d and 0.7 for a metal's p."}, "notes": ["Our DFT code projects the states on free atoms' orbitals, made orthogonal by Löwdin's method, and our own script averages over energy, so counts and shares are approximate.", "A shell's centre is the mean energy of the middle 80% of its filled states, over all its element's atoms, and its marks are the means around their 10% and 90% points. Its count includes its share of the bonds, so a formally empty shell has one too.", "What a shell has below the lowest energy that is counted, as in the 2s bands of N, O and F, is left out, so its count can be short.", "Energies are from the valence-band top, and states are counted down to −12 eV. A shell may have gaps between its marks, so its centre is a mean and needn't be a level. Weight in a distant band can pull a mark far out, and the centre too.", "The shares of the highest filled and the lowest empty state are means over any states that are degenerate with them. Those within 0.3 eV can differ, since a flatter band nearby can outweigh that state.", "These states are calculated without spin–orbit coupling, which would split Hf 5d.", "The remaining notes are on the crystal's structure and ground state.", "The gap in r²SCAN+rVV10 is typically 20 to 30% too narrow, by our tests."], "caution": "Some of these results are doubtful; see the notes after them.", "structure": {"cell": {"a": 5.913, "c": 14.005}, "sites": [["Na", "6c", 0, 0, 0.332], ["Hf", "3a", 0, 0, 0], ["O", "18f", 0.0037, 0.2966, 0.0819], ["H", "18f", -0.0266, 0.7034, 0.8499]], "relaxed_in": "r²SCAN+rVV10", "starting_structure": "a measured one from the Crystallography Open Database"}, "values": {"filled_shells": {"Hf 5d": {"electrons_per_atom": 1.7, "centre_eV": -2.99, "lower_mark_eV": -5.5, "upper_mark_eV": -1.1}, "O 2p": {"electrons_per_atom": 5.1, "centre_eV": -2.0, "lower_mark_eV": -5.2, "upper_mark_eV": -0.3}, "H 1s": {"electrons_per_atom": 0.3, "centre_eV": -4.96, "lower_mark_eV": -5.8, "upper_mark_eV": -3.8}}, "shares_within_0.3_eV_of_the_valence_band_top_percent": {"O 2p": 98, "the rest": 2}, "shares_within_0.3_eV_of_the_conduction_band_bottom_percent": {"H 1s": 18, "O 2p": 5, "the rest": 77}, "shares_of_the_highest_filled_state_percent": {"O 2p": 99, "the rest": 1}, "shares_of_the_lowest_empty_state_percent": {"H 1s": 17, "O 2p": 3, "the rest": 80}}, "ground_state": {"method": "r²SCAN+rVV10", "program": "our DFT code", "energy_above_hull_meV_per_atom": 11, "magnetic_order": "none"}, "notes_on_the_results": {"notes": ["The rest of the states lies in shells that aren't named, such as most elements' outer s, or in no orbital, as between the atoms. At the conduction-band bottom it is so large that the named shells are a poor description. Most metals' empty p shells aren't projected on, so their neighbours' counts and shares take in part of that weight."]}, "run_times": {"this_property": ["Our DFT code, r²SCAN+rVV10 single point with density of states (15 atoms, 5×5×5 k-mesh, 12×12×12 k-mesh for the density of states): 13 s on 16 vCPUs (AMD EPYC)."]}}